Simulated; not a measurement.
{"formula": "Cs3HF2", "space_group": "I4/mmm", "property": "band gap", "method": {"name": "HSE06, without phonons or spin–orbit coupling, but for the values that name the coupling", "program": "dft"}, "notes": ["Coordinates of k are in the reciprocal axes of the conventional cell."], "values": {"band_gap_eV": 4.01, "gap_type": "direct", "valence_top_at": "zone-boundary point k = (0.5, 0, 0.5)", "conduction_bottom_at": "zone-boundary point k = (0.5, 0, 0.5)", "least_direct_gap_eV": 4.01, "band_gap_with_spin_orbit_eV": 4.01}, "structure": {"cell": {"a": 4.259, "c": 18.085}, "sites": [["Cs", "2a", 0, 0, 0], ["Cs", "4e", 0, 0, 0.3305], ["H", "2b", 0, 0, 0.5], ["F", "4e", 0, 0, 0.1666]], "relaxed_in": "r²SCAN+rVV10", "starting_structure": "a calculated one, made by putting other elements into a structure from the Materials Project or the Crystallography Open Database and relaxing it with the learned potential PET-OMat"}, "ground_state": {"method": "r²SCAN+rVV10", "program": "dft", "energy_above_hull_meV_per_atom": 9, "band_gap_eV": 3.21, "magnetic_order": "none"}, "notes_on_the_results": {"notes": ["Spin–orbit coupling doesn't change the gap in r²SCAN on this structure, and so is taken not to change HSE06's."], "on_the_method": {"known_error": "In our tests on ten ionic halides to which it gave 4 to 6 eV, HSE06 was 1.1 to 2.6 eV narrower than the measured band gap."}}, "run_times": {"this_property": ["HSE06 single point with band energies (6 atoms, 36 k-points, bands at 3 k-points): 7 s on 16 vCPUs (AMD EPYC).", "r²SCAN single point, 2 runs (6 atoms): 5 s (64 k-points) and 6 s (243 k-points) on 4 vCPUs.", "r²SCAN single point with band energies, 2 runs (6 atoms, 64 k-points): 5 s (bands at 20 k-points) and 6 s (bands at 56 k-points) on 4 vCPUs.", "r²SCAN+SOC single point with band energies (6 atoms, 64 k-points, with a search for the band edges over many further k-points): 7 s on 16 vCPUs (AMD EPYC).", "Together these used 5.2 vCPU-minutes.", "Of these, the runs added for a study of the band edges with spin–orbit coupling (methods run: r²SCAN, r²SCAN+SOC) used 3.3 vCPU-minutes.", "A calculation may also rest on runs that weren't added for it."]}}